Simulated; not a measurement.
{"material": "amorphous SiO₂/largely crystalline HfO₂ with an oxide layer of 75% Sr and 25% Ga", "family": "dipole layers between amorphous silica and largely crystalline hafnia", "design": {"dopant": "Sr", "codopant": "Ga", "share": 25}, "added_cations_1e14_per_cm2": {"Ga": 1.81, "Sr": 5.44}, "method": "Learned potentials made this structure. NEP89 quenched the two films, and PET-MAD relaxed them, and then, with every mass set to 25 u, melted the middle of the stack at 5000 K, held it at 3200 K for 4.5 ps, cooled it to 1400 K in 9 ps and then to 100 K, and relaxed it. r²SCAN at 500 eV (PAW, Γ point, dipole correction) then relaxed it for up to 12 steps, towards 0.12 eV/Å. Atoms tagged 0 stayed where the potentials put them, and those tagged 2 moved as one body. The undoped stacks' and crystalline oxides' values were calculated beforehand in the DFT code, with the same PAW files. A threshold shift is the vacuum step of a blank, which is the same stack with a layer of HfO₂, less this stack's.", "check_against_measurements": "This method missed its check: for six elements, differences between mean shifts were 0.32 V off, where 0.25 was allowed and predicting no change gives 0.44. That supports a large change's direction, and not its size. The other quantities are unchecked. No measured shift was compared for Ga. Measured with Sr alone, in other stacks: the most negative of five caps of unknown dose (Kirsch et al., Applied Physics Letters, 2008), whose shifts were 0.25 to 0.6 V in size (Sivasubramani et al., VLSI Symposium 2007).", "limits": "There is no silicon channel, gate metal or fixed charge, and the layer was put at the interface by hand. The potentials have no explicit long-range electrostatics. PET-MAD's energies favour large dipoles more than r²SCAN's do, so it probably exaggerates differences between layers. The slab's free faces can set its gap. The melt's height is fixed by an assumed volume for each oxide, which the added thickness mostly repeats.", "note": "This is one small glass. Its step scatters from glass to glass by 0.6 to 1.2 V, depending on the layer, so only the mean of many is a prediction. A state's shares are as the DFT code divides it among the atoms, and another division would give other shares.", "zero_of_the_shifts": "The blank only adds HfO₂ to HfO₂, which should shift nothing, yet its vacuum step lies 0.26 ± 0.05 V from that of the stack with no layer, for an unknown cause. So the zero of these shifts is unsure by about that much, and those from the blank were mostly more negative than the measured ones.", "threshold_shift_of_all_cells_V": {"mean": -0.777, "standard_error": 0.074, "cells": 128, "mean_from_the_stack_with_no_layer": -0.512}, "r2SCAN": {"vacuum_step_hafnia_less_silica_eV": -1.102, "slab_gap_eV": 3.986, "highest_filled_state_shares": {"O": 0.93, "Si": 0.04, "Hf": 0.0, "Sr": 0.03, "Ga": 0.0}, "lowest_empty_state_shares": {"O": 0.39, "Si": 0.0, "Hf": 0.61, "Sr": 0.0, "Ga": 0.0}, "threshold_shift_V": -0.506, "largest_force_left_eV_per_angstrom": 0.102, "dopants": {"Ga": {"effective_coordination_number": 3.96, "oxygen_bond_angstrom": 1.851, "share_of_its_oxygens_on_Si": 0.43, "share_of_its_oxygens_on_Hf": 0.43}, "Sr": {"effective_coordination_number": 4.59, "oxygen_bond_angstrom": 2.474, "share_of_its_oxygens_on_Si": 0.46, "share_of_its_oxygens_on_Hf": 0.5}}, "Si_O_Si_bridges": 44, "oxygens_on_one_Si": 8, "O_O_bonds": 0}, "structure_from_the_learned_potentials": {"cell_angstrom": [10.5, 10.5, 29.0], "elements": "O O O Si O Si O Si O O O Si Si O Si O Si O O Si O O O Si Si O O O Si Si O Si O Si O Si O Si O Si O O Si O Si O O O O Si O O O O O O O O O O Si O Si O Si O O O O O Si O Hf Hf O Hf O O O O O O Hf O Hf Hf O Hf O Hf O O O O O Hf Hf Hf O O Hf O Hf O O O O Hf Hf O O O Hf O O O Hf O O Hf O O O Hf O O O O O O Hf O Hf O O O Hf O O Hf O O Hf O O O O O O O Sr O Sr O O Sr Ga Sr Sr Ga Sr", "tags": "11101001101000111110100100000011100101010110010010110101001111001000111022211212212212111122111211121212112121212212112221222121211121221212122111111111111111111", "positions_angstrom": [[2.75, 5.611, 9.907], [4.108, 1.925, 11.916], [4.379, 0.303, 9.757], [3.048, 6.274, 8.486], [6.032, 6.391, 9.96], [3.704, 4.766, 6.02], [3.866, 1.414, 7.531], [4.381, 0.502, 11.369], [1.078, 8.37, 12.245], [5.513, 8.206, 5.406], [6.646, 5.269, 12.058], [8.765, 9.824, 6.338], [5.03, 0.634, 8.348], [2.208, 0.648, 5.582], [2.443, 8.708, 11.487], [5.897, 10.455, 11.813], [5.669, 7.559, 8.948], [8.119, 8.975, 11.777], [8.46, 1.608, 9.929], [8.962, 6.721, 6.53], [4.749, 6.17, 13.705], [8.94, 5.704, 7.809], [10.147, 10.12, 5.494], [3.275, 6.202, 12.93], [7.987, 1.631, 8.325], [7.657, 6.452, 5.559], [0.04, 3.918, 8.967], [5.44, 9.821, 7.456], [5.764, 9.775, 5.849], [8.961, 4.293, 8.606], [3.404, 9.889, 12.074], [6.546, 9.04, 11.39], [0.902, 1.211, 9.346], [3.611, 1.467, 5.93], [2.461, 5.691, 5.418], [6.272, 6.499, 13.134], [8.666, 0.412, 7.528], [8.976, 1.86, 11.508], [1.766, 6.825, 7.664], [0.832, 10.061, 9.184], [6.324, 6.992, 7.603], [7.842, 4.487, 9.827], [3.371, 4.285, 10.656], [6.371, 1.542, 8.398], [6.106, 6.777, 5.998], [9.493, 0.538, 12.387], [8.414, 3.063, 7.676], [5.112, 5.533, 5.594], [2.037, 9.199, 9.982], [1.471, 6.856, 6.055], [6.314, 8.8, 9.788], [9.971, 9.415, 9.628], [4.819, 0.511, 5.254], [3.293, 4.702, 12.227], [8.879, 8.308, 6.935], [5.023, 4.06, 10.338], [3.632, 4.993, 7.641], [3.628, 3.132, 5.608], [3.346, 7.354, 11.757], [10.374, 2.712, 11.278], [8.782, 9.763, 13.115], [5.904, 7.914, 12.359], [1.202, 9.896, 6.0], [1.726, 8.403, 5.521], [6.407, 4.961, 10.472], [1.096, 9.805, 7.605], [4.09, 7.516, 8.684], [7.354, 10.024, 5.522], [7.94, 2.558, 12.495], [2.323, 3.161, 10.19], [0.782, 2.717, 9.933], [10.402, 6.494, 5.788], [4.114, 9.415, 23.312], [9.371, 9.41, 23.324], [5.261, 0.662, 23.746], [2.869, 9.616, 19.595], [0.032, 0.58, 16.009], [0.334, 2.41, 21.928], [5.845, 7.883, 16.269], [5.586, 5.914, 21.927], [5.257, 4.165, 23.741], [1.805, 9.59, 17.904], [4.11, 5.912, 23.312], [8.117, 2.411, 21.741], [5.685, 0.378, 18.419], [1.452, 0.662, 22.21], [6.879, 4.125, 20.129], [0.741, 7.74, 17.805], [0.289, 7.504, 15.944], [8.318, 5.755, 19.626], [0.337, 9.412, 21.929], [8.112, 5.914, 21.74], [1.617, 0.696, 20.083], [4.15, 4.093, 20.013], [1.541, 2.21, 17.991], [1.447, 7.661, 22.206], [5.537, 4.249, 18.6], [2.808, 2.517, 19.522], [7.244, 7.666, 19.993], [2.821, 0.667, 23.685], [0.195, 0.713, 18.086], [0.014, 7.657, 23.739], [2.856, 5.799, 19.606], [5.256, 7.663, 23.743], [4.56, 6.144, 18.579], [6.938, 0.563, 20.09], [8.075, 0.663, 23.703], [5.92, 7.584, 18.118], [4.111, 2.412, 23.314], [4.659, 9.004, 18.884], [2.86, 5.909, 21.723], [9.76, 6.604, 18.62], [1.448, 4.16, 22.207], [2.866, 9.423, 21.724], [4.934, 0.4, 16.548], [5.592, 9.415, 21.932], [8.22, 2.389, 19.454], [7.027, 5.712, 18.056], [2.817, 4.164, 23.68], [9.369, 2.408, 23.324], [0.332, 5.909, 21.924], [9.335, 4.044, 19.543], [8.071, 7.663, 23.697], [6.702, 4.163, 22.223], [0.014, 4.159, 23.742], [4.072, 0.898, 19.471], [2.864, 2.41, 21.723], [1.621, 4.194, 20.022], [2.818, 7.664, 23.675], [9.436, 0.762, 19.773], [8.344, 9.508, 19.634], [9.196, 2.133, 17.645], [9.366, 5.908, 23.323], [5.88, 2.803, 15.196], [8.071, 4.162, 23.697], [8.121, 9.42, 21.742], [4.29, 2.173, 16.051], [0.018, 0.66, 23.744], [1.958, 7.723, 19.993], [6.706, 0.664, 22.227], [9.801, 9.224, 18.291], [5.591, 2.413, 21.933], [6.701, 7.664, 22.224], [1.877, 6.058, 17.912], [3.959, 3.246, 17.685], [7.436, 6.628, 14.15], [2.731, 1.705, 14.984], [2.277, 9.265, 14.736], [9.758, 8.726, 13.854], [6.478, 2.351, 18.219], [0.31, 4.256, 17.672], [2.072, 6.438, 13.944], [8.334, 8.119, 15.746], [7.659, 10.133, 14.224], [7.137, 9.468, 18.013], [8.201, 1.758, 15.212], [1.012, 7.982, 14.21], [9.877, 7.548, 10.772], [4.779, 9.167, 14.582], [1.612, 0.334, 15.231], [5.688, 3.187, 12.929]]}, "structure_after_r2SCAN": {"cell_angstrom": [10.5, 10.5, 29.0], "elements": "O O O Si O Si O Si O O O Si Si O Si O Si O O Si O O O Si Si O O O Si Si O Si O Si O Si O Si O Si O O Si O Si O O O O Si O O O O O O O O O O Si O Si O Si O O O O O Si O Hf Hf O Hf O O O O O O Hf O Hf Hf O Hf O Hf O O O O O Hf Hf Hf O O Hf O Hf O O O O Hf Hf O O O Hf O O O Hf O O Hf O O O Hf O O O O O O Hf O Hf O O O Hf O O Hf O O Hf O O O O O O O Sr O Sr O O Sr Ga Sr Sr Ga Sr", "tags": "11101001101000111110100100000011100101010110010010110101001111001000111022211212212212111122111211121212112121212212112221222121211121221212122111111111111111111", "positions_angstrom": [[2.745, 5.623, 9.907], [4.061, 1.98, 11.846], [4.371, 0.307, 9.751], [3.048, 6.274, 8.486], [6.119, 6.432, 9.958], [3.704, 4.766, 6.02], [3.866, 1.414, 7.531], [4.322, 0.534, 11.354], [1.079, 8.37, 12.199], [5.513, 8.206, 5.406], [6.609, 5.272, 12.049], [8.765, 9.824, 6.338], [5.03, 0.634, 8.348], [2.208, 0.648, 5.582], [2.44, 8.727, 11.455], [5.81, 10.466, 11.857], [5.669, 7.574, 8.946], [8.069, 9.089, 11.726], [8.465, 1.603, 9.924], [8.962, 6.721, 6.53], [4.728, 6.2, 13.698], [8.94, 5.704, 7.809], [10.147, 10.12, 5.494], [3.274, 6.221, 12.898], [7.987, 1.631, 8.325], [7.657, 6.452, 5.559], [0.04, 3.918, 8.967], [5.44, 9.821, 7.456], [5.764, 9.775, 5.849], [8.961, 4.293, 8.606], [3.333, 9.945, 12.07], [6.493, 9.077, 11.394], [0.892, 1.2, 9.346], [3.611, 1.467, 5.93], [2.461, 5.691, 5.418], [6.256, 6.493, 13.141], [8.666, 0.412, 7.528], [8.993, 1.87, 11.495], [1.766, 6.825, 7.664], [0.834, 10.045, 9.184], [6.324, 6.992, 7.603], [7.844, 4.475, 9.83], [3.374, 4.286, 10.636], [6.371, 1.542, 8.398], [6.106, 6.777, 5.998], [9.519, 0.56, 12.382], [8.414, 3.063, 7.676], [5.112, 5.533, 5.594], [2.074, 9.215, 9.947], [1.471, 6.856, 6.055], [6.25, 8.84, 9.796], [9.995, 9.373, 9.648], [4.819, 0.511, 5.254], [3.309, 4.722, 12.201], [8.879, 8.308, 6.935], [5.022, 4.099, 10.286], [3.632, 4.993, 7.641], [3.628, 3.132, 5.608], [3.372, 7.396, 11.744], [10.388, 2.723, 11.265], [8.759, 9.799, 13.08], [5.932, 7.919, 12.372], [1.202, 9.896, 6.0], [1.726, 8.403, 5.521], [6.413, 4.977, 10.455], [1.096, 9.805, 7.605], [4.09, 7.516, 8.684], [7.354, 10.024, 5.522], [7.949, 2.571, 12.469], [2.322, 3.171, 10.157], [0.786, 2.714, 9.913], [10.402, 6.494, 5.788], [4.034, 9.46, 23.223], [9.29, 9.455, 23.236], [5.18, 0.707, 23.657], [2.798, 9.654, 19.508], [-0.037, 0.563, 15.955], [0.254, 2.455, 21.839], [5.762, 7.921, 16.195], [5.506, 5.959, 21.838], [5.176, 4.209, 23.653], [1.757, 9.616, 17.806], [4.03, 5.956, 23.223], [8.036, 2.455, 21.652], [5.606, 0.409, 18.343], [1.372, 0.707, 22.121], [6.792, 4.181, 20.036], [0.678, 7.764, 17.733], [0.238, 7.553, 15.871], [8.228, 5.799, 19.527], [0.257, 9.456, 21.84], [8.032, 5.958, 21.652], [1.526, 0.726, 19.986], [4.073, 4.13, 19.926], [1.479, 2.224, 17.892], [1.366, 7.705, 22.117], [5.449, 4.296, 18.511], [2.738, 2.554, 19.431], [7.175, 7.707, 19.905], [2.74, 0.711, 23.596], [0.131, 0.734, 18.036], [-0.066, 7.701, 23.651], [2.773, 5.835, 19.52], [5.176, 7.707, 23.654], [4.478, 6.195, 18.511], [6.853, 0.604, 20.01], [7.994, 0.707, 23.614], [5.841, 7.619, 18.038], [4.031, 2.456, 23.225], [4.599, 9.044, 18.83], [2.779, 5.953, 21.634], [9.65, 6.616, 18.459], [1.368, 4.205, 22.118], [2.785, 9.468, 21.636], [4.833, 0.432, 16.488], [5.512, 9.46, 21.844], [8.128, 2.434, 19.374], [6.937, 5.752, 17.96], [2.737, 4.208, 23.592], [9.288, 2.452, 23.235], [0.251, 5.954, 21.835], [9.241, 4.086, 19.473], [7.991, 7.707, 23.609], [6.622, 4.207, 22.134], [-0.067, 4.204, 23.653], [3.989, 0.931, 19.39], [2.784, 2.454, 21.635], [1.541, 4.226, 19.926], [2.737, 7.709, 23.586], [9.346, 0.812, 19.693], [8.262, 9.558, 19.561], [9.131, 2.173, 17.576], [9.286, 5.953, 23.234], [5.802, 2.78, 15.135], [7.99, 4.206, 23.608], [8.04, 9.464, 21.653], [4.19, 2.2, 15.975], [-0.062, 0.704, 23.656], [1.867, 7.759, 19.899], [6.626, 0.708, 22.138], [9.766, 9.245, 18.286], [5.51, 2.457, 21.845], [6.621, 7.708, 22.135], [1.801, 6.081, 17.826], [3.874, 3.282, 17.605], [7.432, 6.552, 14.153], [2.665, 1.698, 14.875], [2.228, 9.271, 14.678], [9.695, 8.66, 13.722], [6.397, 2.382, 18.138], [0.212, 4.275, 17.623], [2.038, 6.439, 13.874], [8.277, 8.128, 15.693], [7.657, 10.164, 14.208], [7.076, 9.513, 17.926], [8.152, 1.8, 15.222], [0.975, 7.987, 14.154], [9.788, 7.551, 10.889], [4.708, 9.224, 14.527], [1.556, 0.328, 15.196], [5.699, 3.164, 12.869]]}, "run_times": ["melt and quench of 2 cells with the learned potential PET-MAD, 64 runs (161 atoms): 2,079 to 7,228 s each on 4 vCPUs (AMD EPYC, Intel Xeon).", "r²SCAN relaxation, 128 runs (161 atoms): 100 to 903 s each on 16 vCPUs (AMD EPYC, Intel Xeon).", "HSE06 single point, 4 runs (161 atoms): 386 to 603 s each on 16 vCPUs (AMD EPYC)."]}